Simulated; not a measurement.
{"guest": "Cl", "face": "Rh(110)", "about": "Cl on the face and between the atoms under it. That bears on whether it gathers at the face of a growing film of Rh, or is buried in it.", "coverage": "1 Cl atom in the cell, or 1.6 on each nm²", "method": "Plane-wave PAW DFT in VASP 6.6.1, with its usual datasets at 450 eV. rev-vdW-DF2 made the structures, from the proposals of the learned potential PET-MAD. RPBE, BEEF-vdW and r²SCAN+rVV10 are single points on those, with all lengths scaled to each one's own lattice. The face is an ideal one, in a small cell with no other defect, and energies are electronic unless they say otherwise. The slab is Rh48, 9.3 Å thick with its lowest 12 atoms held, in a cell of 0.61 nm² by 22.9 Å. Its k-mesh is 3×3 for structures and 4×4 shifted for energies, which are extrapolated from a Gaussian smearing of 0.2 eV, and have a dipole correction. The slab's runs have no spin, and each state was tested for a magnet from one start in rev-vdW-DF2. Against rev-vdW-DF2's, lengths are +1.2% in RPBE, +1.2% in BEEF-vdW, -0.3% in r²SCAN+rVV10. A depth is measured from the surface that a ball of radius 4 Å traces as it rolls over the film's nuclei. An atom is on the face where that is negative, shallow down to 2.15 Å, and deep from there to 4.3 Å.", "search": "PET-MAD relaxed 109 starts of the atom, on the face and under it, and found 4 minima that leave the other atoms on their sites. DFT relaxed the lowest few of each zone, and also started in up to three shallow holes where PET-MAD has no minimum. A zone's state is the lowest that ended there. Any structure in which whole planes of the film had slid was set aside, even if lower, since these values are for the unfaulted film. PET-MAD then tried 32 bands between near minima, and 48 pushes of the atom. A top is the highest saddle that DFT converged on the lowest route that was found between two states, and was followed down on both sides. A route may begin at any site on the face whose depth is less than −0.8 Å, since moves along the face are taken to be easier. A lower state or route may exist, and a hop this near the face needn't have the bulk's barrier.", "known_errors": ["Our check against measurements, mostly quoted ones, had only lone atoms in pure metals, with no halogen and only two on a lattice site. It added the interstitials' zero-point energies. For the deepest H's energy against the enthalpy of solution in the bulk, in 14 cases (H), rev-vdW-DF2 was off by a mean 0.11 eV (24% of their mean size), and by 21% in the changes between them, which met our mark. The first figure is 42% in RPBE, 52% in BEEF-vdW and 23% in r²SCAN+rVV10. For the face's state against the deepest, beside the enthalpy of segregation, in 15 cases (C, S, Si and H), rev-vdW-DF2 was off by a mean 0.29 eV (23% of their mean size), and by 56% in the changes between them, which missed our mark. The first figure is 25% in RPBE, 25% in BEEF-vdW and 30% in r²SCAN+rVV10. Those on a lattice site were off by 0.70 eV (50%) and 0.75 eV (79%), against measurements that we had marked beforehand as weak.", "For the barriers against measured ones, most of which are of diffusion in the bulk and were set beside the inner hop's, in 15 cases (C, H, N and O), rev-vdW-DF2 was off by a mean 0.24 eV (18% of their mean size), and by 34% in the changes between them, which missed our mark. The first figure is 17% in RPBE, 19% in BEEF-vdW and 19% in r²SCAN+rVV10.", "In random samples, the differences between a case's states and tops moved by a mean 0.01 eV (1% of their mean size) and at most 0.10 eV, in 174 cases, with two more k-points each way in rev-vdW-DF2. Lone atoms' formation energies then moved by a mean 0.01 eV (1% of their mean size) and at most 0.14 eV, in 171 cases. The Bader charges' grid wasn't tested.", "Our DFT code, a second code with its own datasets, differed on the energies between states and tops by a mean 0.02 eV (1% of their mean size) and at most 0.14 eV, in 122 cases, and in r²SCAN+rVV10 by a mean 0.02 eV (1% of their mean size) and at most 0.15 eV, in 122 cases. It didn't repeat the formation energies.", "On lattice sites, a larger slab moved those differences in rev-vdW-DF2 by a mean 0.11 eV (13% of their mean size) and at most 0.53 eV, in 18 cases, and the formation energies by a mean 0.09 eV (5% of their mean size) and at most 0.59 eV, in 20 cases.", "Between the atoms, a larger slab moved those differences in rev-vdW-DF2 by a mean 0.08 eV (4% of their mean size) and at most 0.37 eV, in 9 cases, and the formation energies by a mean 0.05 eV (4% of their mean size) and at most 0.20 eV, in 9 cases.", "With three times the starts, on the same potential, 1 of 119 states and 1 of 15 tops were new or over 0.05 eV lower."], "states": {"on the face": {"formation_energy_eV": {"from": "HCl less ½ H2, in the gas", "rev-vdW-DF2": -1.43, "RPBE": -0.97, "BEEF-vdW": -1.22, "r²SCAN+rVV10": -1.54, "range": "0.57 eV, 44% of their mean size", "signs": "agree"}, "in_rev-vdW-DF2": {"depth_Å": -2.15, "height_over_the_clean_face's_outermost_atoms_Å": 1.98, "nearest_neighbours_Å": {"Rh": [2.36, 2.36]}, "bader_charge_e": -0.4, "largest_move_of_a_film_atom_Å": 0.07, "strain_energy_of_the_film_without_its_guests_on_the_structures_mesh_eV": 0.05, "wavenumbers_cm-1": "60 156 247", "it_and_its_neighbours_Å": "Cl 0.00 0.00 1.98; Rh -0.46 1.29 0.06; Rh 0.46 -1.30 0.06"}}, "shallow": "No minimum was found that leaves the other atoms on their sites. DFT's starts there ended 2 on the face and 1 with one of the film's atoms moved by over 1.5 Å.", "deep": {"formation_energy_eV": {"from": "HCl less ½ H2, in the gas", "rev-vdW-DF2": 6.19, "RPBE": 6.44, "BEEF-vdW": 6.11, "r²SCAN+rVV10": 6.31, "range": "0.33 eV, 5% of their mean size", "signs": "agree"}, "energy_over_that_on_the_face_eV": {"rev-vdW-DF2": 7.62, "RPBE": 7.41, "BEEF-vdW": 7.33, "r²SCAN+rVV10": 7.84, "range": "0.51 eV, 7% of their mean size", "signs": "agree"}, "in_rev-vdW-DF2": {"depth_Å": 3.57, "height_over_the_clean_face's_outermost_atoms_Å": -3.77, "nearest_neighbours_Å": {"Rh": [2.15, 2.15, 2.17, 2.17, 2.17, 2.17]}, "bader_charge_e": -0.34, "largest_move_of_a_film_atom_Å": 0.41, "strain_energy_of_the_film_without_its_guests_on_the_structures_mesh_eV": 2.92, "wavenumbers_cm-1": "374 409 416", "it_and_its_neighbours_Å": "Cl 0.00 0.00 -3.77; Rh 2.03 0.72 -3.83; Rh -2.03 -0.72 -3.83; Rh 0.49 -1.39 -5.36; Rh -0.50 1.40 -5.36; Rh 0.50 -1.41 -2.20; Rh -0.50 1.41 -2.20"}}}, "barriers": {"rates": "By transition-state theory for one atom, at kT/h over the highest in free energy of the top and the two states, with no tunnelling or count of equivalent paths. Only that atom vibrates, harmonically and as in rev-vdW-DF2, with modes under 50 cm⁻¹ raised to that. At a top it has the two modes across its own motion.", "°C": [200, 300, 400], "from the face to the deep state": {"route": "PET-MAD's route has 4 saddles, of which DFT tried the highest 1. DFT tried the tops of 2 routes.", "inward": {"barrier_eV": {"rev-vdW-DF2": 7.88, "RPBE": 7.64, "BEEF-vdW": 7.55, "r²SCAN+rVV10": 8.11, "range": "0.56 eV, 7% of their mean size"}, "rev-vdW-DF2_zero_point_change_to_the_top_eV": 0.02, "rev-vdW-DF2_prefactor_at_300_°C_per_s": "6.6e+11", "log10_rate_constant_per_s": {"rev-vdW-DF2": [-72.2, -57.6, -47.3], "RPBE": [-69.8, -55.6, -45.6], "BEEF-vdW": [-68.7, -54.7, -44.8], "r²SCAN+rVV10": [-74.8, -59.7, -49.1], "range": [6.1, 5.0, 4.3]}}, "outward": {"no_single_barrier_or_rate": "In rev-vdW-DF2 on the structures' mesh, the route passes a minimum 2.21 eV under this state, at a depth of 2.2 Å, from which it has to climb 0.62 eV. That minimum would hold the atom, and the top's height wouldn't give the time that this way takes.", "top_over_this_state_eV": {"rev-vdW-DF2": 0.25, "RPBE": 0.23, "BEEF-vdW": 0.22, "r²SCAN+rVV10": 0.27, "range": "0.05 eV, 21% of their mean size"}}, "top_in_rev-vdW-DF2": {"depth_Å": 3.44, "height_over_the_clean_face's_outermost_atoms_Å": -3.51, "nearest_neighbours_Å": {"Rh": [2.1, 2.15, 2.16, 2.19, 2.21, 2.53]}, "bader_charge_e": -0.34, "largest_move_of_a_film_atom_Å": 0.84, "strain_energy_of_the_film_without_its_guests_on_the_structures_mesh_eV": 3.57, "wavenumbers_cm-1": "372 388", "it_and_its_neighbours_Å": "Cl 0.00 0.00 -3.51; Rh 0.21 -1.30 -1.87; Rh 0.30 -0.97 -5.40; Rh 1.79 1.16 -3.90; Rh -2.14 -0.26 -3.89; Rh -0.73 1.72 -2.33; Rh -0.65 1.71 -5.25"}, "minima_on_its_two_sides_in_rev-vdW-DF2": {"outer": {"is": "deep", "depth_Å": 3.34, "eV_against_the_top_on_the_structures_mesh": -0.21}, "inner": {"is": "deep", "depth_Å": 3.57, "eV_against_the_top_on_the_structures_mesh": -0.26}}}}, "doubts": ["Some of these results are doubtful; see the notes after them."], "notes_on_the_results": {"doubts": ["The deep state isn't the lowest that was found. A structure with one of the film's atoms moved by over 1.5 Å lies 2.26 eV lower, in rev-vdW-DF2 on the structures' mesh, and such structures weren't sought for themselves.", "The top before the deep state isn't on PET-MAD's lowest route, which gave none in DFT, so it may be too high. The search hadn't ended after 125 DFT calculations."]}, "run_times": ["rev-vdW-DF2 single points on a crystal at several volumes in VASP (1 atoms): 361 s on 16 vCPUs (AMD EPYC).", "RPBE single points on a crystal at several volumes in VASP (1 atoms): 28 s on 16 vCPUs (Intel Xeon).", "BEEF-vdW single points on a crystal at several volumes in VASP (1 atoms): 242 s on 16 vCPUs (Intel Xeon).", "r²SCAN+rVV10 single points on a crystal at several volumes in VASP (1 atoms): 82 s on 16 vCPUs (AMD EPYC).", "a search with the learned potential PET-MAD, 5 runs (48 to 49 atoms): 22 to 3,158 s each on 16 vCPUs (AMD EPYC, Intel Xeon).", "rev-vdW-DF2 relaxation of a slab in VASP, with the learned potential PET-MAD choosing the steps, 11 runs (48 to 49 atoms): 812 to 6,760 s each on 16 vCPUs (AMD EPYC, Intel Xeon).", "rev-vdW-DF2 single point on a slab in VASP, with Bader's charges by critic2, 6 runs (48 to 49 atoms): 608 to 1,272 s each on 16 vCPUs (AMD EPYC, Intel Xeon).", "RPBE, BEEF-vdW and r²SCAN+rVV10 single points on a slab in VASP, 4 runs (48 to 49 atoms): 1,880 to 6,307 s each on 16 vCPUs (AMD EPYC, Intel Xeon).", "rev-vdW-DF2 test for spin in VASP (48 atoms): 7,636 s on 16 vCPUs (Intel Xeon).", "rev-vdW-DF2 test for spin, force constants of a guest, and single point without it in VASP, 4 runs (49 atoms): 6,782 to 7,646 s each on 16 vCPUs (AMD EPYC, Intel Xeon).", "rev-vdW-DF2 search for a saddle in VASP, with the learned potential PET-MAD choosing the steps, 3 runs (49 atoms): 1,216 to 4,301 s each on 16 vCPUs (AMD EPYC).", "rev-vdW-DF2 relaxations from a saddle's two sides in VASP, with the learned potential PET-MAD choosing the steps, 2 runs (49 atoms): 2,126 to 2,632 s each on 16 vCPUs (AMD EPYC, Intel Xeon).", "rev-vdW-DF2 band between two minima in VASP, with the learned potential PET-MAD choosing the steps, 2 runs (49 atoms): 10,021 to 28,908 s each on 32 vCPUs (AMD EPYC, Intel Xeon).", "rev-vdW-DF2 relaxation of a molecule, and its single points in four functionals, in VASP, 2 runs (2 atoms): 132 to 182 s each on 16 vCPUs (AMD EPYC)."]}